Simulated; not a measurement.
{"formula": "Sc3FeAu2", "space_group": "P4/mmm", "property": "orbital make-up of the electronic states", "method": {"name": "r²SCAN, with Löwdin's projections of the states", "program": "our DFT code", "known_error": "In our tests on 61 crystals, our DFT code and VASP agreed within 0.05 eV on a centre and 1 point on a share nine times in ten, but another choice of orbitals often changes a share by 10 to 60% of itself, and typically moves a centre by 0.1 eV, or by 0.3 for an early metal's d and 0.7 for a metal's p."}, "notes": ["Our DFT code projects the states on free atoms' orbitals, made orthogonal by Löwdin's method, and our own script averages over energy, so counts and shares are approximate.", "A shell's centre is the mean energy of the middle 80% of its filled states, over all its element's atoms, and its marks are the means around their 10% and 90% points. Its count includes its share of the bonds, so a formally empty shell has one too.", "Energies are from the Fermi level, and states are counted down to −12 eV, or −17 for Sc 3d. A shell may have gaps between its marks, so its centre is a mean and needn't be a level. Weight in a distant band can pull a mark far out, and the centre too.", "Densities of states are of both spins, and are converged to about 5%, except beside narrow peaks and in dips. Those at the Fermi level are averaged over about 0.1 eV, so beside a steep edge they take in its tail.", "The rest of the states lies in shells that aren't named, such as most elements' outer s, or in no orbital, as between the atoms. Most metals' empty p shells aren't projected on, so their neighbours' counts and shares take in part of that weight.", "The d shell of Sc is wide enough to take in part of the neighbours' states, so its weight in the filled states and at the Fermi level can be too high.", "These states are calculated without spin–orbit coupling, which would split Au 5d.", "The remaining notes are on the crystal's structure and ground state.", "r²SCAN puts the magnetic metals Cr, Fe and Co too low in energy beside many of their compounds, so one that has been made can seem unstable, most of all where that element is among its competing phases.", "r²SCAN can give a metal moments that are too large, or that the real one lacks, and can choose the wrong order."], "structure": {"cell": {"a": 3.306, "c": 10.109}, "sites": [["Sc", "1a", 0, 0, 0], ["Sc", "2g", 0, 0, 0.3469], ["Fe", "1d", 0.5, 0.5, 0.5], ["Au", "2h", 0.5, 0.5, 0.1711]], "relaxed_in": "r²SCAN", "starting_structure": "a calculated one from the Alexandria database"}, "values": {"filled_shells": {"Sc 3d": {"electrons_per_atom": 1.9, "centre_eV": -1.98, "lower_mark_eV": -5.5, "upper_mark_eV": -0.3}, "Fe 3d": {"electrons_per_atom": 6.8, "centre_eV": -1.91, "lower_mark_eV": -3.0, "upper_mark_eV": -0.3}, "Au 5d": {"electrons_per_atom": 9.6, "centre_eV": -5.24, "lower_mark_eV": -6.0, "upper_mark_eV": -4.1}}, "states_at_the_fermi_level_per_eV_per_atom": 0.77, "mean_states_per_eV_per_atom_in_ranges_from_the_fermi_level": {"−1.5 to 0 eV": 0.8, "−0.3 to 0 eV": 0.94, "0 to 0.3 eV": 0.79, "0 to 1.5 eV": 0.84}, "shares_at_the_fermi_level_percent": {"Sc 3d": 42, "Fe 3d": 31, "Au 5d": 4, "the rest": 24}, "states_at_the_fermi_level_per_eV_per_atom_of_its_element": {"Sc 3d": 0.64, "Fe 3d": 1.44, "Au 5d": 0.083}}, "ground_state": {"method": "r²SCAN", "program": "our DFT code", "energy_above_hull_meV_per_atom": 93, "magnetic_order": "antiferromagnetic"}, "notes_on_the_results": {"notes": ["Within 1.5 eV of the Fermi level the density of states, per eV and atom and averaged over about 0.1 eV, is highest (1.05) at +0.70 eV. Within 1.5 eV of the Fermi level it is lowest (0.41) at the lower end of that range."]}, "run_times": {"this_property": ["Our DFT code, r²SCAN single point with density of states (12 atoms, 363 k-points, 1,600-point k-mesh for the density of states, spin-polarised): 48 s on 16 vCPUs (AMD EPYC)."]}}